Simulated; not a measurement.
{"formula": "MgZn3Se4", "space_group": "P-43m", "property": "a dopant's or impurity's charge states, levels and formation energy", "of": {"defect": "Bi on Zn's site"}, "series": ["Guests on Zn's site in MgZn3Se4 (P-43m)", "Bi on Zn's site in different crystals"], "results": {"r²SCAN": {"method": {"name": "r²SCAN supercell at one k-point, searched from several starting structures in PBEsol, corrected for its size, and set against HSE06's band edges, with the energies of the states that are stable or nearly so from a larger supercell of 96 atoms", "program": "VASP 6.6.1 for the supercells and the alignment of the band edges, and our DFT code for the host's permittivities, gap in HSE06 and competing phases, with our own scripts for the search, the relaxations and the size correction", "known_error": "As it's run here, against 16 measured levels of s and p elements on a site (12 in Si or Ge), this method was 0.09 eV off on average, or 7% of the gap (34% at worst), where guessing mid-gap is 31% off. That passed our mark. It gave no value for 2 more. The tests of the method as it's run here weren't blind: the calculation, and our rules for which values count, were refined after results on those cases had been seen, though nothing was fitted to them. Formation energies were checked only for 8 interstitial 3d metals in Si, and were 0.43 eV (16%) from measured ones on average, and mostly too low.", "formation_energies": "They are VASP's, all raised by 0.01 eV, which is our DFT code's difference from it on single points at a charge of +1, each with its own elements. That is because VASP's PAW files here are lighter."}, "values": {"host_band_gap_in_HSE06_eV": 2.64, "stable_charges": [1, 0], "further_charges_may_be_stable": true, "transition_levels": [{"charges": "+1/0", "rests_on": "the carrier's orbital in the distorted cell without it, which avoids self-interaction", "above_valence_band_eV": 1.94, "below_conduction_band_eV": 0.7, "kind": "electron localised at the defect"}], "formation_energy_with_fermi_level_at_valence_band_top_eV": {"+3": 0.41, "+2": -0.24, "+1": -0.24, "0": 1.7, "-1": 4.54, "-2": 7.72}, "formation_energy_with_fermi_level_in_mid_gap_eV": 1.08, "growth_for_these_energies": {"favours_the_defect": "most", "chemical_potentials_from_elements_at_0_K_eV": {"Bi": 0.0, "Zn": -0.99}, "in_equilibrium_with": ["the phases into which the crystal would decompose, in its place", "elemental Bi", "solid Bi₂Se₃ from the Materials Project", "solid ZnSe from the Materials Project"]}, "unpaired_electrons": {"+1": 0, "0": 1}, "capture_of_a_carrier": {"charge_before": 0, "captures": "hole", "zero_phonon_line_eV": 1.94, "relaxation_energy_eV": 0.77, "mean_phonon_energy_meV": 15, "huang_rhys_factor": 52.3, "classical_barrier_to_nonradiative_capture_eV": 0.44, "emission_peak_if_radiative_eV": 1.17, "emission_width_at_300_K_eV": 0.48}}, "bader_charges": {"method": "Bader's partition of r²SCAN's density in our DFT code, on VASP's structures and spins, in units of e. They are usually much smaller than formal charges.", "by_the_cell's_charge": {"+1": {"guest": 1.12, "atom_that_it_replaces": 0.84, "nearest_neighbours": [{"element": "Se", "count": 4, "mean_charge": -0.98, "in_the_perfect_crystal": -1.04}]}}}, "second_code": {"method": "Our DFT code repeated the stable states in r²SCAN as single points on VASP's structures and spins, with its own PAW files and its own energies of the elements. It then searched each for a lower electronic state, with the spin free and the atoms held. The structures, the band edges, any change in a larger supercell and any hydrogen-like estimate are taken from the first calculation, so those aren't checked. For a localised carrier only the closed shell at its structure was repeated, since its energy is taken from that.", "levels_above_valence_band": {"(+1/0)": {"VASP_eV": 1.94, "dft_eV": 1.95, "difference_as_percent_of_the_gap": 0.4}}, "formation_energy_from_the_elements_in_mid_gap": {"VASP_eV": 2.05, "dft_eV": 2.07, "difference_as_percent": 0.7}, "search_by_charge": {"+1": "It found no state more than 0.05 eV lower."}}}, "HSE06": {"method": {"name": "HSE06 supercell at one k-point, with the atoms relaxed from where r²SCAN left them after a search in PBEsol, and corrected for its size, with r²SCAN's changes of energy in a larger supercell of 96 atoms", "program": "Our DFT code, after the semilocal runs in VASP 6.6.1, with our own scripts for the search, the relaxations and the size correction", "known_error": "As it's run here, against 18 measured levels of s and p elements on a site (13 in Si or Ge), this method was 0.08 eV off on average, or 9% of the gap (36% at worst), and mostly too high, where guessing mid-gap is 32% off. That passed our mark. The tests of the method as it's run here weren't blind: the calculation, and our rules for which values count, were refined after results on those cases had been seen, though nothing was fitted to them."}, "values": {"host_band_gap_eV": 2.64, "stable_charges": [2, 1, 0, -1], "further_charges_may_be_stable": true, "transition_levels": [{"charges": "+2/+1", "above_valence_band_eV": 0.01, "below_conduction_band_eV": 2.63}, {"charges": "+1/0", "above_valence_band_eV": 2.17, "below_conduction_band_eV": 0.47}, {"charges": "0/-1", "above_valence_band_eV": 2.6, "below_conduction_band_eV": 0.04}], "capture_of_a_carrier": {"charge_before": 0, "captures": "hole", "zero_phonon_line_eV": 2.17, "relaxation_energy_eV": 0.81, "mean_phonon_energy_meV": 15, "huang_rhys_factor": 53.3, "classical_barrier_to_nonradiative_capture_eV": 0.57, "emission_peak_if_radiative_eV": 1.36, "emission_width_at_300_K_eV": 0.49}}}, "DD-RSH-CAM": {"method": {"name": "DD-RSH-CAM supercell at one k-point, with the atoms relaxed from where r²SCAN left them after a search in PBEsol, and corrected for its size, with r²SCAN's changes of energy in a larger supercell of 96 atoms", "program": "Our DFT code, after the semilocal runs in VASP 6.6.1, with our own scripts for the search, the relaxations and the size correction", "known_error": "As it's run here, against 16 measured levels of s and p elements on a site (13 in Si or Ge), this method was 0.10 eV off on average, or 10% of the gap (42% at worst), and mostly too high, where guessing mid-gap is 31% off. That passed our mark. It gave no value for 2 more. The tests of the method as it's run here weren't blind: the calculation, and our rules for which values count, were refined after results on those cases had been seen, though nothing was fitted to them."}, "values": {"host_band_gap_eV": 3.37, "stable_charges": [2, 1, 0, -1], "further_charges_may_be_stable": true, "transition_levels": [{"charges": "+2/+1", "above_valence_band_eV": 0.38, "below_conduction_band_eV": 2.99}, {"charges": "+1/0", "above_valence_band_eV": 2.53, "below_conduction_band_eV": 0.84}, {"charges": "0/-1", "above_valence_band_eV": 3.02, "below_conduction_band_eV": 0.35}], "capture_of_a_carrier": {"charge_before": 0, "captures": "hole", "zero_phonon_line_eV": 2.53, "relaxation_energy_eV": 0.81, "mean_phonon_energy_meV": 16, "huang_rhys_factor": 51.6, "classical_barrier_to_nonradiative_capture_eV": 0.91, "emission_peak_if_radiative_eV": 1.72, "emission_width_at_300_K_eV": 0.49}}}}, "agreement": "The functionals r²SCAN, HSE06 and DD-RSH-CAM agree that this defect can turn positive (a donor level), but not on whether it can also turn negative (an acceptor level): in r²SCAN it is stable at a charge of +1 and 0; in HSE06 and DD-RSH-CAM at +2, +1, 0 and −1. A level counts here however deep it is, and needn't dope the crystal. Further charges may be stable in each. Of the levels that can be compared, (+2/+1) differs most: HSE06 and DD-RSH-CAM put it 0% and 11% of the way up their gaps, and differ by 11% of the gap. These results aren't independent: the hybrids start from r²SCAN's structures and spins, or from each other's, and try no other charge, and r²SCAN takes HSE06's band edges.", "formation_energy_from_the_elements_in_mid_gap": {"about": "The guest comes from its element at 0 K, and any atom that it replaces returns to its own, so no compound limits their chemical potentials. The Fermi level is in the middle of HSE06's gap, and each method has its own lowest charge there. The elements have r²SCAN's structures and magnetic orders in each method, but for weak moments and moves worth under 0.05 eV, and any change that r²SCAN found in a larger supercell is added in each. Unless it's noted otherwise, the r²SCAN and rev-vdW-DF2 values are VASP's, shifted by our DFT code's difference from it on single points in r²SCAN. The HSE06 value comes from the same code and supercells as its levels, with no dispersion forces. The rev-vdW-DF2 value comes from single points in VASP on r²SCAN's structures and spins, at each charge within 0.5 eV of the lowest in r²SCAN. HSE06's and rev-vdW-DF2's formation energies haven't been checked against measurements.", "r²SCAN": {"program": "VASP, shifted towards our DFT code", "charge": 1, "energy_eV": 2.07}, "HSE06": {"program": "our DFT code", "charge": 1, "energy_eV": 2.28, "by_charge_with_fermi_level_at_valence_band_top_eV": {"+2": 0.95, "+1": 0.96, "0": 3.14, "−1": 5.74}}, "rev-vdW-DF2": {"program": "VASP, shifted towards our DFT code", "charge": 1, "energy_eV": 1.86}, "agreement": {"on_the_sign": "they agree", "spread_eV": 0.42, "spread_as_percent_of_the_mean_size": 20}}, "explaining_quantities": {"about": "These are for the first supercell, and the charges that came out stable, except those whose energy is only an estimate. Each functional relaxes from the last one's structure, and stops once it's predicted to gain under 8 meV more (16 in r²SCAN, after its first step), so distances may be a few hundredths of an Å off its own minimum, or still the last one's. One k-point can split bonds that should be equal, by as much as 6% for a soft centre in a narrow gap, and so a splitting of that size doesn't show a real distortion. A guest's move off its site may be false too. Orbitals are Kohn–Sham ones at the supercell's one k-point, which misses the band edges, and count from that functional's own valence-band top with no correction for the cell's charge, so they aren't transition levels. The nearest atoms needn't all be bonded.", "host_band_edges_on_r²SCAN's_structure_with_the_mean_potentials_aligned": {"r²SCAN": {"valence_band_top_eV": 0.0, "conduction_band_bottom_eV": 2.12}, "HSE06": {"valence_band_top_eV": -0.35, "conduction_band_bottom_eV": 2.29}}, "host_static_permittivity_in_r²SCAN_principal_values": [8.8, 8.8, 8.8], "r²SCAN": {"moments_and_shares": "within VASP's atomic spheres", "nearest_atoms_of_the_replaced_atom_Å": {"Se": [2.46, 2.46, 2.47, 2.47]}, "by_charge": {"+1": {"no_atom_moved_in_this_functional": true, "nearest_atoms_Å": {"Se": [2.79, 2.8, 2.81, 2.81]}, "guest_off_its_site_Å": 0.02, "largest_move_of_a_host_atom_Å": 0.35, "the_cell's_moment_μB": 0, "highest_filled_orbital": {"eV": 0.09, "percent_on_the_guest": 12}, "lowest_empty_orbital": {"eV": 2.54, "percent_on_the_guest": 51}}, "0": {"nearest_atoms_Å": {"Se": [2.8, 2.8, 2.82, 3.21]}, "guest_off_its_site_Å": 0.67, "largest_move_of_a_host_atom_Å": 0.52, "percent_of_the_trapped_carrier_on_the_guest": 59}}}, "HSE06": {"moments_and_shares": "Hirshfeld's and Voronoi's, in our DFT code", "nearest_atoms_of_the_replaced_atom_Å": {"Se": [2.46, 2.46, 2.47, 2.47]}, "by_charge": {"+2": {"nearest_atoms_Å": {"Se": [2.71, 2.71, 2.72, 2.72]}, "guest_off_its_site_Å": 0.01, "largest_move_of_a_host_atom_Å": 0.26, "the_cell's_moment_μB": 1, "moment_on_the_guest_μB": 0.04, "highest_filled_orbital": {"eV": -0.09, "percent_on_the_guest": 10}, "lowest_empty_orbital": {"eV": 0.71, "percent_on_the_guest": 11}}, "+1": {"nearest_atoms_Å": {"Se": [2.78, 2.78, 2.79, 2.79]}, "guest_off_its_site_Å": 0.0, "largest_move_of_a_host_atom_Å": 0.32, "the_cell's_moment_μB": 0, "highest_filled_orbital": {"eV": 0.27, "percent_on_the_guest": 10}, "lowest_empty_orbital": {"eV": 3.12, "percent_on_the_guest": 38}}, "0": {"nearest_atoms_Å": {"Se": [2.79, 2.79, 2.81, 3.19]}, "guest_off_its_site_Å": 0.69, "largest_move_of_a_host_atom_Å": 0.5, "the_cell's_moment_μB": 1, "moment_on_the_guest_μB": 0.55, "highest_filled_orbital": {"eV": 1.58, "percent_on_the_guest": 46}, "lowest_empty_orbital": {"eV": 2.94, "percent_on_the_guest": 47}}, "-1": {"nearest_atoms_Å": {"Se": [2.79, 2.83, 2.85, 3.42], "Zn": [2.83], "Mg": [3.39]}, "guest_off_its_site_Å": 0.83, "largest_move_of_a_host_atom_Å": 0.68, "the_cell's_moment_μB": 0, "highest_filled_orbital": {"eV": 1.58, "percent_on_the_guest": 37}, "lowest_empty_orbital": {"eV": 3.68, "percent_on_the_guest": 32}}}}, "DD-RSH-CAM": {"moments_and_shares": "Hirshfeld's and Voronoi's, in our DFT code", "nearest_atoms_of_the_replaced_atom_Å": {"Se": [2.47, 2.47, 2.47, 2.47]}, "by_charge": {"+2": {"nearest_atoms_Å": {"Se": [2.71, 2.71, 2.72, 2.72]}, "guest_off_its_site_Å": 0.01, "largest_move_of_a_host_atom_Å": 0.25, "the_cell's_moment_μB": 1, "moment_on_the_guest_μB": 0.04, "highest_filled_orbital": {"eV": 0.02, "percent_on_the_guest": 11}, "lowest_empty_orbital": {"eV": 1.31, "percent_on_the_guest": 12}}, "+1": {"nearest_atoms_Å": {"Se": [2.78, 2.78, 2.79, 2.79]}, "guest_off_its_site_Å": 0.01, "largest_move_of_a_host_atom_Å": 0.32, "the_cell's_moment_μB": 0, "highest_filled_orbital": {"eV": 0.4, "percent_on_the_guest": 10}, "lowest_empty_orbital": {"eV": 3.7, "percent_on_the_guest": 38}}, "0": {"nearest_atoms_Å": {"Se": [2.78, 2.78, 2.8, 3.18]}, "guest_off_its_site_Å": 0.7, "largest_move_of_a_host_atom_Å": 0.49, "the_cell's_moment_μB": 1, "moment_on_the_guest_μB": 0.55, "highest_filled_orbital": {"eV": 1.74, "percent_on_the_guest": 46}, "lowest_empty_orbital": {"eV": 3.52, "percent_on_the_guest": 46}}, "-1": {"nearest_atoms_Å": {"Se": [2.78, 2.82, 2.85, 3.41], "Zn": [2.86], "Mg": [3.39]}, "guest_off_its_site_Å": 0.83, "largest_move_of_a_host_atom_Å": 0.67, "the_cell's_moment_μB": 0, "highest_filled_orbital": {"eV": 1.81, "percent_on_the_guest": 38}, "lowest_empty_orbital": {"eV": 4.32, "percent_on_the_guest": 33}}}}}, "structure": {"host": {"relaxed_in": "r²SCAN", "relaxed_by": "our DFT code", "cell": {"a": 5.738}, "sites": [["Mg", "1a", 0, 0, 0], ["Zn", "3c", 0, 0.5, 0.5], ["Se", "4e", 0.2562, 0.2562, 0.2562]], "starting_structure": "an ordered model of a disordered alloy, made by putting other elements into a structure from the Materials Project or the Crystallography Open Database and relaxing it with the learned potential PET-OMat"}, "defect_in_r²SCAN": {"supercell_vectors_Å": [[-5.738, -5.738, 5.738], [-5.738, 5.738, 5.738], [-5.738, 0.0, -11.475]], "the_16_nearest_atoms_from_the_guest_by_charge_Å": {"+1": [["Se", 1.66, -1.6, -1.59], ["Se", -1.67, -1.6, 1.59], ["Se", 1.66, 1.6, 1.6], ["Se", -1.68, 1.6, -1.59], ["Mg", -0.06, -2.92, -2.94], ["Zn", 2.94, 0.04, -2.93], ["Mg", 0.03, -2.92, 2.95], ["Zn", -2.96, 0.04, 2.93], ["Zn", 2.95, -2.95, 0.04], ["Mg", 0.0, 2.97, -2.94], ["Mg", -0.03, 2.96, 2.94], ["Zn", 2.95, 2.96, -0.02], ["Zn", -2.98, -2.94, -0.04], ["Zn", 2.96, -0.02, 2.96], ["Zn", -2.97, 2.96, 0.03], ["Zn", -2.98, -0.01, -2.96]], "0": [["Se", 1.34, -2.1, -1.27], ["Se", 1.4, 1.26, 2.08], ["Se", -2.21, 1.22, -1.26], ["Se", -1.91, -1.87, 1.78], ["Mg", -0.41, 2.49, -2.52], ["Zn", 2.6, 2.56, 0.36], ["Zn", 2.59, -0.42, -2.58], ["Se", 3.89, 0.99, -1.02], ["Se", 1.07, 0.96, -3.92], ["Mg", -0.4, 2.53, 3.31], ["Se", 1.09, 3.92, -1.03], ["Mg", -0.45, -3.36, -2.54], ["Zn", 2.6, -0.45, 3.34], ["Zn", -3.39, 2.54, 0.41], ["Zn", -3.4, -0.46, -2.57], ["Zn", 2.58, -3.41, 0.39]]}}}, "notes": {"on all the methods": ["Charges from +3 to −3 were calculated, in a supercell of 48 atoms whose images lie 9.9 Å apart. There, at one mean-value k-point, away from Γ, VASP relaxed 52 defect structures with PBEsol, and then, with r²SCAN, the best at each charge that the defect held. A relaxation stops, often at its first step in the second functional, once it is predicted to gain under 4 meV more in the first or 8 meV in the second (16 after its first step), and that gain is counted. One that runs out of steps may have up to 50 meV left. The size correction (after Kumagai and Oba) uses a static permittivity of 8.8. Of the structures in PBEsol, 24 began from random distortions, at charges of +2, +1, 0 and −1. Where PBEsol left other forms near the best there, the lowest few were relaxed in r²SCAN too. Last, eight in PBEsol began from the best structure of a nearby charge. That stage found no clearly lower state that is counted.", "Only the nearest neighbours are listed, so longer bonds may be left out.", "Every value leaves out spin–orbit coupling, which in r²SCAN narrows the host's gap by 0.12 eV (6%).", "The host was relaxed with its symmetry kept. On a coarser k-mesh that both codes took, VASP's gap with the supercell's PAW files differs from our DFT code's in HSE06 by −0.017 eV (−0.7%), and in DD-RSH-CAM by −0.040 eV (−1.2%).", "DD-RSH-CAM's share of exact exchange comes from the electronic permittivity in r²SCAN, and wasn't made self-consistent. Fitted to the screening in the random-phase approximation on r²SCAN's bands, its inverse range is 1.21 Å⁻¹.", "The search can still miss a lower structure. In 91 settled defects of a random sample, twelve further random starting structures at each charge that they held lowered the least energy at some Fermi level by over 0.1 eV in 11, in r²SCAN's first supercell. The median of those falls was 0.4 eV (17% of the gap), and the largest 1.9 eV. Counting unstable charges too, 27 of 424 states fell by over 0.1 eV. This record's values include no such further random structures.", "To scale any error here, 0.1 eV is 3.8% of this crystal's gap in HSE06. The tests and other runs of ours that the methods' notes cite mostly used earlier builds of the programs."], "on r²SCAN": ["Aligned by the mean electrostatic potential, HSE06's valence-band top lies 0.35 eV below r²SCAN's, and its conduction-band bottom 0.17 eV above r²SCAN's, whose gap is 2.12 eV with the supercell's settings. Unless it is said below, a deep level stays put while those edges move, so its depth changes by that edge's shift.", "With r²SCAN, VASP also relaxed the states that are stable or nearly so in a larger supercell, of 96 atoms whose images lie 14.1 Å apart, and corrected them likewise. That changed their energies by −0.06 eV at +2, −0.05 eV at +1, −0.05 eV at 0, −0.01 eV at 0 with the electron trapped and +0.04 eV at −1. The results include those changes, while the structures and the relaxation that follows a capture are the first cell's. Any other charge takes the change of the nearest one that was repeated without a trapped carrier. Counting from the valence-band top, the first cell alone gave (+1/0) at 1.90 eV.", "At the level (+1/0) the electron is localised on a single Bi (one with 4 Se neighbours). Its energy is taken from the orbital that it fills, in the distorted cell with that orbital empty, since r²SCAN would spread it out, and moves with the conduction-band bottom from r²SCAN to HSE06. It isn't known whether the defect can turn negative, since no starting structure put a second electron into the first one's distortion.", "At a charge of +1, it has 4 Se at 2.80 Å, where Zn had 4 Se at 2.46 Å. At a charge of 0 the defect has the localised electron. 59% of its orbital is on one Bi, with 17% on one Se nearby. The Bi's 4 bonds to Se, of 2.80 Å, change by between −0.01 and +0.41 Å. The Bi moves 0.60 Å relative to those neighbours.", "At a charge of −1 it or the atoms near it can rearrange, but the best such structure that was found misses being stable by 0.20 eV where it comes nearest: it has 3 Se at 2.80 to 2.84 Å, 1 Zn at 2.83 Å and 1 Mg at 3.39 Å, where Zn had 4 Se at 2.46 Å (of which 1 Se is now 3.44 Å away), and lies 0.8 Å off the site.", "These energies put the crystal 14 meV per atom above its competing phases of other formulas, which is within the functional's error, so it is taken as level with them, which narrows the chemical potentials' range or fixes them.", "At a charge of 0 the defect can capture a hole from the valence-band top, which frees 1.94 eV. The atoms then move, by 10.2 amu^½ Å in mass-weighted distance, and give 0.77 eV to phonons, so the emission peaks at 1.17 eV. Of that relaxation, 0.11 eV is the correction for the cell's size, mostly for the ions' polarisation beyond it. The motion and its forces are only those within the cell. By the forces that set off that motion, the phonons' mean energy is 15 meV, and so the Huang–Rhys factor is 52. That makes the band 0.25 eV wide at half its height in the cold, and 0.48 eV at 300 K. The two states' parabolas cross 0.44 eV up, which is the classical barrier to capture without light. Any error in HSE06's gap passes into these energies. Stiff modes rule the phonons' mean energy, so the Huang–Rhys factor is a lower bound. In our tests of an earlier version of this method in GaN, emission peaks were 0.15 to 0.9 eV too low, or 4 to 26% of its gap.", "Spin–orbit coupling is left out, and could move a level in the 6p shell of Bi by half an eV or more, though hardly one in its 6s shell.", "With the Fermi level at the valence-band top, the formation energy is 11.35 eV at a charge of −3. By these runs that charge is never stable, and in a larger cell the defect may not keep it.", "With the Fermi level less than 0.24 eV above the valence-band top its energy is below zero, so it would form until it had pushed the Fermi level back.", "The supercell's shape and volume were held, and the strain around this Bi reaches its images, so the formation energies may be too high or too low.", "The size correction reaches 2.4 eV in the first supercell, so the energy at a charge of +3 is less sure. HSE06 often makes so wide a gap too narrow, by a few tenths of an eV or, in the widest, by over 2 eV, so levels may lie further from one edge or both than is given, and one just inside the true gap may be missed. The edges' error also passes into the formation energies of charged states, and of those with a shallow or localised carrier.", "The chemical potentials rest on energies at 0 K in r²SCAN, by our DFT code, of the elements, the host and any competing phases, each relaxed within its symmetry and searched for lower magnetic states in small cells. Those phases were picked from lists of known and predicted crystals by earlier calculations and learned potentials' estimates, so one may have been missed. Unmeasured cells that seem to be only the host with a little of the guest weren't counted."], "on HSE06": ["Our DFT code then relaxed the perfect cell and eight of the defect's structures in HSE06, on the same lattice. The perfect cell's atoms hardly moved. The valence-band top and the gap of 2.64 eV are HSE06's by our DFT code for the crystal's own cell, whose atoms were relaxed likewise, but on a k-mesh and with its symmetry kept. That hardly changed the gap.", "At each structure's end our DFT code searched for a lower electronic state, with the net spin free. The atoms were held in that search, so it can miss a state that is lower only once they have moved. For the states that count it found none more than 0.03 eV lower.", "With r²SCAN, VASP also relaxed the states that are stable or nearly so in a larger supercell, of 96 atoms whose images lie 14.1 Å apart, and corrected them likewise. That changed their energies by −0.06 eV at +2, −0.05 eV at +1, −0.01 eV at 0 and +0.04 eV at −1. HSE06 wasn't run in that cell, and its energies at those charges are given the same changes. Any other charge takes the change of the nearest one that was repeated without a trapped carrier. Where its own electron is spread and not trapped, that state takes the change of the one without it.", "As the Fermi level rises through the gap, the defect's charge goes from +2 to +1, then 0, then −1. (+2/+1) lies 0.01 eV above the valence-band top and 2.63 eV below the conduction-band bottom. (+1/0) lies 2.17 eV above the valence-band top and 0.47 eV below the conduction-band bottom. (0/−1) lies 2.60 eV above the valence-band top and 0.04 eV below the conduction-band bottom.", "Counting from the valence-band top, the study from r²SCAN's energies, in the same gap, has (+1/0) at 1.94 eV. That study's energy at a charge of 0 isn't plain r²SCAN's, whose self-interaction tends to spread a carrier. The trapped electron's energy is taken from its orbital, as calculated in the same structure without that carrier.", "At a charge of +2, with one unpaired electron and 75% of the atoms' spin on four Se, it has 4 Se at 2.71 Å, where Zn had 4 Se at 2.46 Å. At a charge of +1, it has 4 Se at 2.79 Å, where Zn had 4 Se at 2.46 Å. At a charge of 0, with one unpaired electron and 55% of the atoms' spin on one Bi, it has 4 Se at 2.79 to 3.19 Å, where Zn had 4 Se at 2.46 Å, and lies 0.7 Å off the site. At a charge of −1, it has 3 Se at 2.79 to 2.85 Å, 1 Zn at 2.83 Å and 1 Mg at 3.39 Å, where Zn had 4 Se at 2.46 Å (of which 1 Se is now 3.42 Å away), and lies 0.8 Å off the site.", "The defect's own relaxation in HSE06 gained 0.02 eV at +3, 0.01 eV at +2, 0.01 eV at +1, 0.01 eV at 0, 0.01 eV at −1, 0.02 eV at −2 and 0.02 eV at −3. With self-interaction taken out, the study in r²SCAN traps an electron 0.70 eV from the conduction-band bottom, at a charge of 0. Methods can differ by half an eV or more on such a carrier, even on one structure.", "At a charge of 0 the defect can capture a hole from the valence-band top, which frees 2.17 eV. The atoms then move, by 10.5 amu^½ Å in mass-weighted distance, and give 0.81 eV to phonons, so the emission peaks at 1.36 eV. Of that relaxation, 0.12 eV is the correction for the cell's size, mostly for the ions' polarisation beyond it. The motion and its forces are only those within the cell. By the forces that set off that motion, the phonons' mean energy is 15 meV, and so the Huang–Rhys factor is 53. That makes the band 0.26 eV wide at half its height in the cold, and 0.49 eV at 300 K. The two states' parabolas cross 0.57 eV up, which is the classical barrier to capture without light. Any error in HSE06's gap passes into these energies. Stiff modes rule the phonons' mean energy, so the Huang–Rhys factor is a lower bound. This hybrid's light, as it's calculated here, wasn't checked against measurement.", "Spin–orbit coupling is left out, and could move a level in the 6p shell of Bi by half an eV or more, though hardly one in its 6s shell. That near the valence-band top, and at so high a charge, (+2/+1) may not lie in the gap at all, given the error of the correction for the cell's size.", "No starting structure put a second electron into the first one's distortion, so a state with two may lie lower than any here, which would deepen its level or add one.", "The level (0/−1) lies so near the conduction-band bottom that the charge −1 may not be stable. HSE06 often makes so wide a gap too narrow, by a few tenths of an eV or, in the widest, by over 2 eV, so levels may lie further from one edge or both than is given, and one just inside the true gap may be missed."], "on DD-RSH-CAM": ["Our DFT code then relaxed the perfect cell and eight of the defect's structures in DD-RSH-CAM, on the same lattice. The perfect cell's atoms moved by up to 0.02 Å, which gained 0.03 eV, and the defect's structures were given the same moves beforehand. The valence-band top and the gap of 3.37 eV are DD-RSH-CAM's by our DFT code for the crystal's own cell, whose atoms were relaxed likewise, but on a k-mesh and with its symmetry kept. That widened the gap by 0.01 eV. DD-RSH-CAM's share of exact exchange falls from 100% at short range to 17% at long range, which is the inverse of the crystal's electronic permittivity, and is half way between at 0.4 Å.", "At each structure's end our DFT code searched for a lower electronic state, with the net spin free. The atoms were held in that search, so it can miss a state that is lower only once they have moved. For the states that count it found none more than 0.03 eV lower.", "With r²SCAN, VASP also relaxed the states that are stable or nearly so in a larger supercell, of 96 atoms whose images lie 14.1 Å apart, and corrected them likewise. That changed their energies by −0.06 eV at +2, −0.05 eV at +1, −0.01 eV at 0 and +0.04 eV at −1. DD-RSH-CAM wasn't run in that cell, and its energies at those charges are given the same changes. Any other charge takes the change of the nearest one that was repeated without a trapped carrier. Where its own electron is spread and not trapped, that state takes the change of the one without it.", "As the Fermi level rises through the gap, the defect's charge goes from +2 to +1, then 0, then −1. (+2/+1) lies 0.38 eV above the valence-band top and 2.99 eV below the conduction-band bottom. (+1/0) lies 2.53 eV above the valence-band top and 0.84 eV below the conduction-band bottom. (0/−1) lies 3.02 eV above the valence-band top and 0.35 eV below the conduction-band bottom.", "Counting from the valence-band top, the study from r²SCAN's energies, in HSE06's gap of 2.6 eV, has (+1/0) at 1.94 eV. That puts (+1/0) 0.70 eV below HSE06's conduction-band bottom. That study's energy at a charge of 0 isn't plain r²SCAN's, whose self-interaction tends to spread a carrier. The trapped electron's energy is taken from its orbital, as calculated in the same structure without that carrier.", "At a charge of +2, with one unpaired electron and 77% of the atoms' spin on four Se, it has 4 Se at 2.71 Å, where Zn had 4 Se at 2.47 Å. At a charge of +1, it has 4 Se at 2.78 Å, where Zn had 4 Se at 2.47 Å. At a charge of 0, with one unpaired electron and 55% of the atoms' spin on one Bi, it has 4 Se at 2.78 to 3.18 Å, where Zn had 4 Se at 2.47 Å, and lies 0.7 Å off the site. At a charge of −1, it has 3 Se at 2.78 to 2.85 Å, 1 Zn at 2.86 Å and 1 Mg at 3.39 Å, where Zn had 4 Se at 2.47 Å (of which 1 Se is now 3.41 Å away), and lies 0.8 Å off the site.", "The defect's own relaxation in DD-RSH-CAM gained 0.05 eV at +3, 0.01 eV at +2, 0.02 eV at +1, 0.02 eV at 0, 0.02 eV at −1, 0.03 eV at −2 and 0.03 eV at −3. With self-interaction taken out, the study in r²SCAN traps an electron 0.70 eV from the conduction-band bottom, at a charge of 0. Methods can differ by half an eV or more on such a carrier, even on one structure.", "At a charge of 0 the defect can capture a hole from the valence-band top, which frees 2.53 eV. The atoms then move, by 10.7 amu^½ Å in mass-weighted distance, and give 0.81 eV to phonons, so the emission peaks at 1.72 eV. Of that relaxation, 0.12 eV is the correction for the cell's size, mostly for the ions' polarisation beyond it. The motion and its forces are only those within the cell. By the forces that set off that motion, the phonons' mean energy is 16 meV, and so the Huang–Rhys factor is 52. That makes the band 0.27 eV wide at half its height in the cold, and 0.49 eV at 300 K. The two states' parabolas cross 0.91 eV up, which is the classical barrier to capture without light. Any error in DD-RSH-CAM's gap passes into these energies. Stiff modes rule the phonons' mean energy, so the Huang–Rhys factor is a lower bound. This hybrid's light, as it's calculated here, wasn't checked against measurement.", "Spin–orbit coupling is left out, and could move a level in the 6p shell of Bi by half an eV or more, though hardly one in its 6s shell.", "No starting structure put a second electron into the first one's distortion, so a state with two may lie lower than any here, which would deepen its level or add one."]}, "run_times": ["HSE06 single point, with a search for lower states, in our DFT code, 2 runs (48 atoms): 113 to 170 s each on 8 vCPUs (AMD EPYC, Intel Xeon).", "HSE06 relaxation, with a search for lower states, in our DFT code, 9 runs (48 atoms): 54 to 513 s each on 8 vCPUs (AMD EPYC).", "HSE06 band edges of the host in our DFT code (8 atoms): 8 s on 16 vCPUs (AMD EPYC).", "HSE06 relaxation of the host's own cell in our DFT code (8 atoms): 14 s on 8 vCPUs (AMD EPYC).", "HSE06 band edges of the host in our DFT code (8 atoms): 13 s on 8 vCPUs (AMD EPYC).", "DD-RSH-CAM single point, with a search for lower states, in our DFT code, 2 runs (48 atoms): 91 to 151 s each on 8 vCPUs (AMD EPYC).", "DD-RSH-CAM relaxation, with a search for lower states, in our DFT code, 9 runs (48 atoms): 108 to 722 s each on 8 vCPUs (AMD EPYC, Intel Xeon).", "DD-RSH-CAM band edges of the host in our DFT code (8 atoms): 13 s on 16 vCPUs (AMD EPYC).", "DD-RSH-CAM relaxation of the host's own cell in our DFT code (8 atoms): 32 s on 8 vCPUs (Intel Xeon).", "DD-RSH-CAM band edges of the host in our DFT code (8 atoms): 18 s on 8 vCPUs (Intel Xeon).", "HSE06 single point of a reference in our DFT code, 2 runs (2 atoms): 15 to 16 s each on 8 vCPUs (AMD EPYC).", "r²SCAN single point, with a search for lower states, in our DFT code, 3 runs (48 atoms): 34 to 93 s each on 8 vCPUs (AMD EPYC, Intel Xeon).", "r²SCAN single point of a reference in our DFT code, 2 runs (2 atoms): 4 to 16 s each on 8 vCPUs (AMD EPYC, Intel Xeon)."]}